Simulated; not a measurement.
{"formula": "Rb3FeF6", "space_group": "Fm-3m", "property": "refractive index and optical absorption", "method": {"name": "r²SCAN+U by independent particles, moved to HSE06's gap, without excitons, local fields, phonons or spin–orbit coupling", "program": "dft", "known_error": "We have no test on magnets, and in our tests on 54 other crystals with direct gaps over 1.2 eV, it missed the refractive index measured below the gap by 3% on average."}, "notes": ["In a magnet one shift for all transitions is crude, and those within an ion's own shell, which colour many such crystals, are missing.", "The onsets share the error of HSE06's gap. In our tests on 44 magnetic insulators of 3d metals, HSE06 missed the measured gap, mostly an edge of absorption, by 0.7 eV on average, and was usually too wide.", "The remaining notes are on the crystal's structure and ground state.", "In our tests on five chlorides and bromides, the gap in r²SCAN with a U was up to 1.5 eV too narrow. We have tested no fluoride, whose gap may be several eV too narrow.", "r²SCAN+U can choose the wrong magnetic order, or give one to a crystal that really has none."], "caution": "The crystal's structure or ground state is in some doubt; see the notes after the results.", "values": {"refractive_index_at_long_wavelengths": 1.45, "electronic_permittivity": 2.11, "refractive_index_at_589_nm": 1.46, "abbe_number": 66, "onset_of_direct_absorption_at_1_per_μm_eV": 6.45, "onset_above_band_gap_eV": 1.05, "onset_of_direct_absorption_at_10_per_μm_eV": 6.5, "direct_absorption_at_589_nm_per_μm": 0, "efficiency_of_an_ideal_solar_cell_0.5_μm_thick_by_direct_absorption_percent": 0.0}, "structure": {"cell": {"a": 9.096}, "sites": [["Rb", "4a", 0, 0, 0], ["Rb", "8c", 0.25, 0.25, 0.25], ["Fe", "4b", 0.5, 0.5, 0.5], ["F", "24e", 0.2869, 0, 0]], "relaxed_in": "r²SCAN+U (U = 2.5 eV on Fe)", "starting_structure": "a calculated one from the Materials Cloud three-dimensional crystals database, as copied in the data set Massive Atomic Diversity"}, "ground_state": {"method": "r²SCAN+U", "program": "dft", "energy_above_hull_meV_per_atom": 18, "magnetic_order": "antiferromagnetic", "kind_of_order_is_decided_in_this_method": false}, "notes_on_the_results": {"notes": ["Every transition is moved up by 1.34 eV, which makes the least direct gap 5.40 eV, as in HSE06. That is also its band gap.", "The transition across r²SCAN+U's least direct gap is forbidden or nearly so: its Kane energy 2|p|²/m is under 0.01 eV. The first transition at that point whose mean Kane energy is 1 eV or more lies 2.50 eV higher.", "Direct absorption that is under 1 per μm, but can still matter in a thick piece, begins at the least direct gap of 5.40 eV.", "Up to 12 eV, the mean ε₂, smoothed, has peaks of 2.1 at 6.9 eV, 2.2 at 7.9 eV, 2.6 at 9.1 eV and 0.69 at 10.7 eV.", "The remaining notes are on the crystal's structure and ground state.", "The crystal lies 18 meV per atom above another structure of this formula, one built by analogy with a form of Na₃FeF₆, in space group P2_1/c.", "The magnetic order is undecided, since the lowest states are too close to rank with confidence.", "The gap depends on the order: in r²SCAN+U and on the same k-points, another state, with a net moment of 5.0 μB per formula unit, has a gap that is 0.16 eV narrower."]}, "run_times": {"this_property": ["HSE06 single point with band energies (20 atoms, 16 k-points, bands at 2 k-points, spin-polarised): 39 s on 16 vCPUs (AMD EPYC).", "r²SCAN+U single point with independent-particle optics, 2 runs (20 atoms, 108 k-points, spin-polarised): 20 s (1 k-point for the optics, 50 empty bands) and 4.7 min (84 empty bands) on 16 vCPUs (AMD EPYC).", "Together these used 91 vCPU-minutes."]}}